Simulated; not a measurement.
{"formula": "YAgUS4", "space_group": "Imma", "property": "magnetic ground state among collinear orders", "method": {"name": "r²SCAN+rVV10", "program": "dft", "known_error": "On compounds of Ce, Yb and the actinides in our tests, it told rightly whether a magnet has a net moment or is an antiferromagnet in 29 of 41, and gave moments to 30 of 43 that have no magnetic order. Its competing phases and elements may have used any of our builds. Put on one zero, their energies agreed within 0.13 meV per atom in nine of ten, but about one magnetic run in fifty ended in another state."}, "notes": ["The moments are spins alone, and a site's is that within a sphere whose radius is about 0.4 of its atom's shortest bond.", "A label such as S1 counts that element's sites, in the structure's order.", "The values with spin–orbit coupling rest on a further run, with no atom moved and the spins started along c. All the others leave it out. A small change in an actinide's spin doesn't show that the coupling matters little.", "The polarisation is averaged over about 0.1 eV.", "A partly filled 5f shell has several states in r²SCAN, and a calculation can end in one that is up to 0.1 eV per atom above the lowest, with another gap and another ranking of the magnetic orders.", "The moments on uranium are the spins alone, without the orbital moment, which opposes the spin and is usually as large or larger. The real moments on uranium, and their order, may be quite different, or they may vanish.", "r²SCAN+rVV10 can give a metal moments that are too large, or that the real one lacks, and can choose the wrong order."], "caution": "Some of these results are doubtful; see the notes after them.", "values": {"magnetic_order": "ferromagnetic", "kind_of_order_is_decided_in_this_method": false, "net_moment_μB_per_formula_unit": 2.0, "magnetisation_T": 0.13, "site_moments_μB": {"U": 1.9, "S1": -0.03, "S2": -0.05}, "spin_polarisation_at_fermi_level_percent": 100, "whole_band_gap_of_the_insulating_spin_eV": 2.17, "with_spin_orbit": {"sizes_of_spin_moments_μB": {"U": 1.78}, "net_spin_moment_μB_per_formula_unit": 1.9}, "without_it_on_the_same_k_points": {"sizes_of_spin_moments_μB": {"U": 1.9}, "net_spin_moment_μB_per_formula_unit": 2.0}, "list_of_orders": [{"order": "parallel spins", "energy_meV_per_magnetic_atom": 0}, {"order": "spins opposed in none of the U–U pairs at 4.04 Å and half at 6.82 Å", "energy_meV_per_magnetic_atom": 3.0}, {"order": "spins opposed in none of the U–U pairs at 4.04 Å and all at 6.82 Å", "energy_meV_per_magnetic_atom": 5.6}, {"order": "spins opposed in half of the U–U pairs at 4.04 Å and half at 6.82 Å", "energy_meV_per_magnetic_atom": 17.4}, {"order": "spins opposed in all of the U–U pairs at 4.04 Å and half at 6.82 Å", "energy_meV_per_magnetic_atom": 21}]}, "structure": {"cell": {"a": 7.819, "b": 8.082, "c": 11.168}, "sites": [["Ag", "4e", 0, 0.25, 0.6326], ["Y", "4c", 0.25, 0.25, 0.25], ["U", "4a", 0, 0, 0], ["S", "8h", 0, 0.0153, 0.2408], ["S", "8i", 0.2332, 0.25, 0.0054]], "relaxed_in": "r²SCAN+rVV10", "starting_structure": "a calculated one from the Alexandria database"}, "ground_state": {"method": "r²SCAN+rVV10", "program": "dft", "energy_above_hull_meV_per_atom": 37}, "notes_on_the_results": {"notes": ["By their coarse meshes of k-points, the list's energies can be several meV off.", "The magnetic order is undecided, since the lowest states are too close to rank with confidence. One of them has opposed spins and no net moment, and the values are for another.", "This is the lowest state found from nine collinear starts. The list's distances and energies, per U, are from rougher runs with fewer k-points, on the structure relaxed from parallel spins. With the full k-points, and relaxed only where that promised a gain, the best other state lies 2.8 meV per U higher. The list leaves out further states, from +25 up.", "It is a half-metal, with its gap in the minority spin. r²SCAN puts the filled 5f levels of uranium too high and the empty ones too low, which can close a gap, and then makes its magnetic order and spin polarisation unreliable.", "The ground state's bands, in r²SCAN+rVV10, touch or overlap only slightly, and that functional can close a real gap."]}}